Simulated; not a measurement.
{"formula": "BaLa3In4", "space_group": "Pmma", "property": "relaxed structure and formation energy", "method": {"name": "r²SCAN", "program": "dft", "known_error": "On alloys and other crystals with few anions or none in our tests, it missed measured formation enthalpies by 0.05 eV per atom and volumes by 1.5% on average. Its competing phases and elements may have used any of our builds. Put on one zero, their energies agreed within 0.13 meV per atom in nine of ten, but about one magnetic run in fifty ended in another state."}, "notes": ["A learned potential took the relaxation's first steps, and DFT finished it. No distortion of lower symmetry was looked for, except any that an order of spins or orbitals brings, so the crystal may be unstable against one.", "The hull is built from a list of measured and predicted phases of these elements, in the same method. Most of those were relaxed by a learned potential and then loosely by DFT, which in a few left the potential's cell as it was.", "The states at the Fermi level are averaged over about 0.1 eV.", "A label such as La1 counts that element's sites, in the structure's order.", "The formation energy is relative to bcc Ba, double hcp La and tetragonal In.", "Our list of phases has no other structure of this formula, so none was compared."], "caution": "Some of these results are doubtful; see the notes after them.", "structure": {"cell": {"a": 11.512, "b": 7.548, "c": 5.946}, "sites": [["Ba", "2a", 0, 0, 0], ["La", "2b", 0, 0.5, 0], ["La", "2e", 0.25, 0, 0.4201], ["La", "2f", 0.25, 0.5, 0.4025], ["In", "4h", 0, 0.2717, 0.5], ["In", "4k", 0.25, 0.2738, 0.8882]], "relaxed_in": "r²SCAN", "before_relaxation": {"source": "a calculated one from the Alexandria database", "space_group": "Pmma", "cell": {"a": 11.468, "b": 7.705, "c": 5.879}, "sites": [["Ba", "2a", 0, 0, 0], ["La", "2b", 0, 0.5, 0], ["La", "2e", 0.25, 0, 0.4325], ["La", "2f", 0.25, 0.5, 0.4179], ["In", "4h", 0, 0.2687, 0.5], ["In", "4k", 0.25, 0.2702, 0.905]]}}, "values": {"formation_energy_eV_per_atom": -0.58, "energy_above_hull_meV_per_atom": 59, "cohesive_energy_eV_per_atom": 3.51, "band_gap_eV": 0.0, "states_at_fermi_level_per_eV_per_atom": 0.55, "unenhanced_sommerfeld_coefficient_mJ_per_K2_per_mol_of_atoms": 1.28, "density_g_per_cm3": 6.51, "volume_Å3_per_atom": 32.29, "magnetic_order": "antiferromagnetic", "kind_of_order_is_decided_in_this_method": false, "net_moment_μB_per_formula_unit": 0.0, "dimensions_of_bonding": 3, "is_polar": false, "nearest_neighbours_Å": {"La–In": 3.35, "Ba–In": 3.6}, "neighbours": {"Ba": "8 In (4 at 3.60 and 4 at 3.61 Å) and 4 La (2 at 3.77 and 2 at 3.81 Å) [cuboctahedron]", "La1": "8 In (4 at 3.41 and 4 at 3.44 Å), 2 La at 3.74 Å and 2 Ba at 3.77 Å [cuboctahedron]", "La2": "8 In (2 at 3.47, 4 at 3.57 and 2 at 3.78 Å), 2 La at 3.78 Å and 2 Ba at 3.81 Å [anticuboctahedron]", "La3": "8 In (2 at 3.35, 4 at 3.40 and 2 at 3.50 Å) and 4 La (2 at 3.74 and 2 at 3.78 Å) [anticuboctahedron]", "In1": "6 La (2 at 3.40, 2 at 3.44 and 2 at 3.57 Å), 3 In (1 at 3.45 and 2 at 3.69 Å) and 2 Ba at 3.61 Å", "In2": "6 La at 3.35 to 3.78 Å, 3 In (1 at 3.42 and 2 at 3.69 Å) and 2 Ba at 3.60 Å"}, "lowest_mixture_of_other_formulas": [{"formula": "LaIn", "space_group": "I4/mmm", "share_of_atoms": 0.75, "formation_energy_eV_per_atom": -0.66, "structure_is_from": "our own calculations"}, {"formula": "BaIn", "space_group": "Cmcm", "share_of_atoms": 0.25, "formation_energy_eV_per_atom": -0.579, "structure_is_from": "the Materials Project"}], "energy_above_that_mixture_meV_per_atom": 59}, "notes_on_the_results": {"notes": ["The magnetic order is undecided, since the lowest states are too close to rank with confidence. Only some starts reach its moments, and DFT often gives such a metal moments that the real one lacks, so this one's may not be real."]}, "run_times": {"relaxation_and_ground_state": ["The learned potential PET-MAD, first guess at the structure, which DFT may not use (16 atoms): 10 s on 4 vCPUs (Intel Xeon).", "r²SCAN single point, 2 runs (16 atoms): 24 s (72 k-points, light settings) and 46 s (16 k-points, spin-polarised) on 4 vCPUs (Intel Xeon).", "r²SCAN single point, 15 runs: from 12 s (32 atoms, 36 k-points, spin-polarised, light settings) to 73 s (32 atoms, 90 k-points, spin-polarised) on 16 vCPUs, summing to 7.9 min.", "r²SCAN relaxation, 2 runs (16 atoms, 80 k-points): 9 s (4 steps) and 67 s (spin-polarised, 5 steps) on 16 vCPUs.", "r²SCAN single point with band energies (32 atoms, 90 k-points, bands at 48 k-points, spin-polarised): 3.5 min on 16 vCPUs (Intel Xeon).", "Together these used 3.5 vCPU-hours."]}}